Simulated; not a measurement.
{"formula": "Y8BTe4S3", "space_group": "R-3m", "property": "plasma frequency and Fermi velocity", "method": {"name": "r²SCAN+rVV10", "program": "The DFT code and BoltzTraP2 26.3.1", "known_error": "In our tests on 28 metals, its plasma frequencies missed the measured ones by 13% in the median and were mostly too high, most of all in the magnets Fe and FeSn, at 1.7 and 2.6 times the measured."}, "notes": ["BoltzTraP2 interpolated the bands from 9224 irreducible k-points. The sums over the Fermi surface are at 300 K, without spin–orbit coupling. The plasma frequency is Drude's, unscreened. All electrons are taken to have one mean free path λ, which isn't calculated. Correlations that make electrons heavier are left out."], "values": {"plasma_frequency_eV": 2.44, "rms_fermi_velocity_1e5_m_per_s": 4.26, "resistivity_times_mean_free_path_1e-16_ohm_m2": 38.9, "lowest_plasma_frequency_eV": 1.58, "highest_plasma_frequency_eV": 2.78, "resistivity_times_mean_free_path_along_best_axis_1e-16_ohm_m2": 30.7, "resistivity_times_mean_free_path_along_worst_axis_1e-16_ohm_m2": 84.0}, "structure": {"cell": {"a": 8.089, "c": 20.881}, "sites": [["Y", "6c", 0, 0, 0.2641], ["Y", "18h", 0.1563, 0.8437, 0.0678], ["B", "3a", 0, 0, 0], ["Te", "3b", 0, 0, 0.5], ["Te", "9d", 0.5, 0, 0.5], ["S", "9e", 0.5, 0, 0]], "relaxed_in": "r²SCAN+rVV10", "starting_structure": "a calculated one from the Alexandria database"}, "ground_state": {"method": "r²SCAN+rVV10", "program": "dft", "energy_above_hull_meV_per_atom": 11, "magnetic_order": "none"}, "notes_on_the_results": {"notes": ["The plasma frequency is 2.78 eV in the ab plane and 1.58 along c, with a root mean square of 2.44. On their own k-mesh, these sums have 0.31 states per eV and atom at the Fermi level.", "The resistivity times λ is 30.7 × 10⁻¹⁶ Ω m² in the ab plane and 84.0 along c, with a harmonic mean of 38.9."]}, "run_times": {"this_property": ["r²SCAN+rVV10 single point with band energies, 19 runs (16 atoms, 5×5×5 k-mesh): from 13 s (bands at 65 k-points) to 1.8 min (bands at 1,537 k-points) on 16 vCPUs (AMD EPYC), summing to 18 min.", "BoltzTraP2, band interpolation and Boltzmann transport, 5 runs (16 atoms, 4 bands): from 2 s (189 irreducible k-points) to 8 s (1,156 irreducible k-points) on 4 vCPUs, summing to 19 s.", "BoltzTraP2, band interpolation and Boltzmann transport, 2 runs (16 atoms, 4 bands): 36 s (3,281 irreducible k-points) and 4.8 min (9,224 irreducible k-points) on 32 vCPUs.", "Together these used 7.7 vCPU-hours."]}}